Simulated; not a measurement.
{"step": "Al(CH3)2Cl* → Al(CH3)Cl* + CH3*", "face": "Rh(111)", "about": "Part of a network of reactions for the thermal atomic layer deposition of Rh on itself. The slab was cut from the crystal at rev-vdW-DF2's lattice (a = 3.811 Å), and is 6.6 Å thick, with its lowest 50% of atoms held. In rev-vdW-DF2's tests of this slab with Cl, CO and an adatom, a finer k-mesh than the energies' moved an energy of adsorption by up to 0.01 eV (0.6%), a wider cell (where the site was the same) by 0.04 eV (2.1%), and more held layers by 0.06 eV (3.0%), where the percentages are of those energies' mean size. The clean slab has no moment in rev-vdW-DF2, but r²SCAN+rVV10 has a magnetic state that is 3 meV an atom lower, which isn't used.", "method": "Plane-wave PAW DFT in our DFT code. rev-vdW-DF2 made the structures and vibrations, from starts that learned potentials proposed, and r²SCAN+rVV10, optB88-vdW and RPBE are single points on those structures. optB88-vdW is close kin to rev-vdW-DF2, so their agreement shows little, and RPBE has no dispersion, so it binds large fragments too weakly. A star marks what is adsorbed. Each fragment is alone in its cell on a clean face, where a film that grows is crowded and rough. Energies are electronic, with no zero-point energy unless they say so. The slab is Rh64, with its lowest 32 atoms held, in a cell of 1.01 nm² by 25 Å, with a dipole correction. Its k-mesh is 2×2 shifted for structures and 3×3 shifted for energies, which are extrapolated from a Gaussian smearing of 0.2 eV. Each energy had a search for lower electronic states. rev-vdW-DF2's also tested for a magnet, and the other methods have spin only where it found one. Wavenumbers are with the slab held still, so by the reduced mass the stretch of a bond to one of its atoms is too low, by up to about half where that atom is much the lighter. Reactants and products are each at their lowest found, and apart, from runs that aren't among those timed here. For a metal complex that any cycle doses, a whole silane, H2, O2, O3 and N2O, that is only among the forms in which it lands from the gas. Free molecules and solids were relaxed in rev-vdW-DF2 too, in cells and meshes of their own, and each method has one cutoff for them and the slab. Atoms count as bonded within 1.22 times the sum of their covalent radii plus 0.1 Å, and hollows of different stacking aren't told apart.", "search": "The learned potential PET-MAD began 18 scans and 40 guesses with the bonds half made, and refined the lowest, which it also tried at 24 other places. Another learned potential climbed from 32 copies of the lowest tops. DFT tried 3 of the lowest paths, and a lower one may exist. Moves between sites and conformers are taken to be faster than the step. One calculator jumped between all these structures, which is the likely cause of any warning on its trajectory's energy.", "known_errors": ["Against 15 barriers of small molecules on Ru, Rh, Ir and NiAl, derived from measurements (three are those of functionals that match molecular beams, one of them RPBE), the mean absolute error was 0.41 eV (46% of the mean size) in rev-vdW-DF2, 0.50 (55%) in r²SCAN+rVV10, 0.35 (39%) in optB88-vdW and 0.16 (18%) in RPBE. On average rev-vdW-DF2 put the 7 from the gas 0.56 eV (77%) too low, the 5 splittings on the surface 0.29 eV (31%) too low and the 3 recombinations 0.28 eV (22%) too high. In rev-vdW-DF2, 29 differences between them of over 0.2 eV (0.87 on average) were 58% off, and 86% had the right sign. So rev-vdW-DF2 missed our pass mark (0.2 eV and 25%, with differences under 50% off and 85% right in sign). RPBE met it. Trends between faces are barely tested. No measured case had a halogen, a precursor or a large ligand, or was on Mo or a silicide.", "In all 26 whole reactions that were checked against tabulated enthalpies (of metal halides, carbonyls and RuO₄), all four methods put the way from the gaseous precursor to the film too far uphill, by a mean 1.6 to 1.9 eV a molecule (47% to 57% of the mean size). Their spread doesn't show this error, and how it's shared among the steps is unknown.", "A random 162 steps were searched again on PET-MAD alone, about three times as hard and from another seed. In rev-vdW-DF2 its top was over 0.1 eV lower (about 14% of a typical barrier) in 24, and that much higher in 11. Only 10 of the lower ones were converged saddles that lead to the products, and those were at most 0.5 eV lower.", "As a test of the program alone, VASP made r²SCAN+rVV10 single points on the same structures for 1099 steps of smaller fragments without spin. Its barriers differed from our DFT code's by a mean 0.004 eV (0.6% of their mean size), and by at most 0.03."], "outcome": "The top is a saddle that was converged on DFT's forces, with a negative curvature along its mode. DFT relaxations from its two sides gave the structures before and after it. Those could stop at 0.05 eV/Å, so either may be a shelf and no true minimum.", "top_above_the_reactants_eV": {"rev-vdW-DF2": 0.02, "r²SCAN+rVV10": 0.03, "optB88-vdW": 0.03, "RPBE": 0.04, "range": "0.02 eV, of values near zero (0.01 eV without RPBE)"}, "top_above_the_free_molecule_eV": {"rev-vdW-DF2": -1.95, "r²SCAN+rVV10": -2.41, "optB88-vdW": -1.88, "RPBE": -0.62, "range": "1.79 eV, 104% of their mean size (0.53 eV without RPBE)", "signs": "agree"}, "reaction_energy_eV": {"rev-vdW-DF2": -0.32, "r²SCAN+rVV10": -0.25, "optB88-vdW": -0.26, "RPBE": -0.25, "range": "0.07 eV, 26% of their mean size (0.07 eV without RPBE)", "signs": "agree"}, "rates": {"about": "By transition-state theory, at kT/h over the highest in free energy of the top and the two sides, with no tunnelling, diffusion or count of equivalent paths. Where two fragments meet, a constant is per site, and is to be multiplied by both coverages. The adsorbate's atoms vibrate harmonically on a rigid slab, with imaginary modes and those under 50 cm⁻¹ raised to that, which understates the entropy of what is loosely bound.", "°C": [200, 300, 400], "forward": {"rev-vdW-DF2_zero_point_change_to_the_top_eV": -0.02, "rev-vdW-DF2_prefactor_over_the_top_at_300_°C_per_s": "2.0e+12", "log10_rate_constant_per_s": {"rev-vdW-DF2": [12.3, 12.3, 12.3], "r²SCAN+rVV10": [12.2, 12.2, 12.2], "optB88-vdW": [12.2, 12.2, 12.3], "RPBE": [12.1, 12.1, 12.2], "range": [0.2, 0.2, 0.1], "range_without_RPBE": [0.1, 0.1, 0.1]}}, "backward": {"rev-vdW-DF2_zero_point_change_to_the_top_eV": 0.04, "rev-vdW-DF2_prefactor_over_the_top_at_300_°C_per_s": "1.3e+12", "log10_rate_constant_per_s": {"rev-vdW-DF2": [8.1, 8.8, 9.3], "r²SCAN+rVV10": [8.6, 9.2, 9.6], "optB88-vdW": [8.6, 9.2, 9.6], "RPBE": [8.6, 9.2, 9.6], "range": [0.5, 0.4, 0.3], "range_without_RPBE": [0.5, 0.4, 0.3]}}, "from_the_gas": {"about": "Of an ideal gas that is trapped at every collision, and then either leaves or takes this step, on 15 sites a nm².", "collisions_per_site_and_s_at_10_Pa": [8400.0, 7600.0, 7000.0], "log10_chance_per_collision": {"rev-vdW-DF2": [0.0, 0.0, 0.0], "r²SCAN+rVV10": [0.0, 0.0, 0.0], "optB88-vdW": [0.0, 0.0, 0.0], "RPBE": [-0.1, -0.6, -1.2], "range": [0.1, 0.6, 1.2], "range_without_RPBE": [0.0, 0.0, 0.0]}}}, "in_rev-vdW-DF2": {"apart": {"Al(CH3)2Cl*": "Al to 3 Rh; C to 1 Rh (×2)", "Al(CH3)Cl*": "Al to 3 Rh; Cl to 1 Rh", "CH3*": "C to 3 Rh"}, "along_the_path": {"before": {"eV_against_the_top_on_the_structures_mesh": -0.01, "parting_Al1–C2_Å": 2.28, "bonded": "Al to 3 Rh; C to 1 Rh (×2)"}, "top": {"eV_against_the_top_on_the_structures_mesh": 0.0, "parting_Al1–C2_Å": 2.47, "bonded": "Al to 3 Rh; C to 1 Rh (×2)"}, "after": {"eV_against_the_top_on_the_structures_mesh": -0.08, "parting_Al1–C2_Å": 2.95, "bonded": "Al to 3 Rh; C to 2 Rh; H to 1 Rh; C to 1 Rh"}}, "at_the_top": {"bonds_to_the_slab_Å": {"Al1–Rh(s)": [2.43, 2.45, 2.47], "C2–Rh(s)": [2.15], "C6–Rh(s)": [2.19]}, "own_bonds_Å": {"Al1–C2": 2.47, "Al1–C6": 2.26, "Al1–Cl10": 2.12}, "bader_charge_e": 0.75, "bader_charges_e": {"Al1": 2.16, "C2": -0.3, "C6": -0.43, "Cl10": -0.8}, "work_function_eV": {"clean": 5.43, "with_it": 5.26}, "d_band_centre_of_the_bonded_atoms_when_clean_eV": -1.77, "largest_move_of_a_slab_atom_Å": 0.21, "wavenumbers_cm-1": "58i 50 68 106 113 137 157 176 190 220 258 399 411 535 603 655 699 713 1197 1215 1347 1360 1366 1396 2723 2844 2883 2905 3001 3008", "structure_Å": "Al1 0.00 0.00 1.95; C2 2.32 -0.79 2.19; H3 2.09 -1.75 2.67; H4 2.13 0.03 2.91; H5 3.44 -0.74 2.09; C6 0.20 2.22 2.33; H7 -0.79 2.44 2.75; H8 0.77 3.16 2.25; H9 0.78 1.67 3.10; Cl10 -0.67 -0.67 3.85; Rh(s) -1.27 -0.68 0.00; Rh(s) 0.12 1.73 0.19; Rh(s) 1.55 -0.70 0.19"}}, "doubts": ["Some of these results are doubtful; see the notes after them."], "notes_on_the_results": {"doubts": ["On PET-MAD the molecule broke as it landed in 15 of 112 tries, so it probably also has a faster way to split than this one."]}, "run_times": ["a search for a fragment's poses with the learned potential PET-MAD (74 atoms): 898 s on 16 vCPUs (AMD EPYC).", "a search for a step's saddles with the learned potential PET-MAD (74 atoms): 809 s on 16 vCPUs (Intel Xeon).", "rev-vdW-DF2 search for a saddle and its ends in our DFT code, with the learned potential PET-MAD choosing the steps (74 atoms): 595 s on 16 vCPUs (AMD EPYC).", "rev-vdW-DF2 relaxation of a slab in our DFT code (64 atoms): 27 s on 16 vCPUs (AMD EPYC).", "rev-vdW-DF2 single point on a slab in our DFT code, with a search for lower electronic states, 3 runs (64 to 74 atoms): 18 to 745 s each on 16 vCPUs (AMD EPYC, Intel Xeon).", "r²SCAN+rVV10 single point on a slab in our DFT code, with a search for lower electronic states, 2 runs (64 to 74 atoms): 101 to 367 s each on 16 vCPUs (AMD EPYC).", "optB88-vdW single point on a slab in our DFT code, with a search for lower electronic states, 2 runs (64 to 74 atoms): 40 to 194 s each on 16 vCPUs (AMD EPYC, Intel Xeon).", "RPBE single point on a slab in our DFT code, with a search for lower electronic states, 2 runs (64 to 74 atoms): 29 to 85 s each on 16 vCPUs (AMD EPYC, Intel Xeon).", "searches for saddles and their ends with a learned potential, and not DFT (74 atoms): 19 s on one shared H100.", "rev-vdW-DF2 force constants of an adsorbate by finite differences in our DFT code, 2 runs (74 atoms): 507 to 1,576 s each on 16 vCPUs (AMD EPYC, Intel Xeon)."]}